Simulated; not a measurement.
{"material": "amorphous Ta₀.₉Zr₀.₁O₁.₄₉N₀.₆₄ on GaN", "family": "amorphous insulators on GaN and silicon carbide", "design": {"channel": "GaN", "host": "Ta", "guest": "Zr", "share": 0.1, "nitrogen": 0.3}, "what": "one cell of amorphous Ta₀.₉Zr₀.₁O₁.₄₉N₀.₆₄", "formula": "Ta28Zr3N20O46", "method": "Quenched from the melt with the learned potential PET-MAD, which also gave the vibrations, and relaxed with its cell in r²SCAN (our DFT code). The gap with vibrations is from one snapshot, so its difference from the gap at rest is noisy. A gap is at Γ. It passes over one filled level for every 20 anions, and up to as many empty ones that are spread over fewer than ten atoms. The optical permittivity is from r²SCAN in VASP.", "check_against_measurements": {"summary": "Barriers for holes were compared with 18 photoemission values from three groups, mostly of simple oxides on GaN. A change of insulator within one group's values was 0.63 eV off, against 1.03 eV for predicting no change, but among the metal oxides alone it was hardly better than predicting no change. Barriers for electrons failed the same check (1.6 eV off, no better than no change), and oxynitrides, the interface's own dipole and the other properties are unchecked.", "properties": {"barrier for holes": {"bar": "missed, with an error in a change of 0.63 eV, where 0.5 was allowed and predicting no change gives 1.03", "least_change_taken_as_resolved": "0.65 eV"}}, "failed": {"barrier for electrons": "an error in a change of 1.63 eV, against a bar of 0.50 and 1.60 for predicting no change"}}, "known_limit": "Against 12 measured cases on GaN and SiC, ten of this method's conduction edges were within about 0.8 eV, as often high as low. MgO's was about 3 eV too low, and that of an oxide of Al and Ti 1.5 eV too high. So a change in the barrier for electrons between insulators was no better than predicting none.", "caveats": ["By our own rule, a cell is partly crystallised if its cations' strongest Bragg peak is over half a perfect crystal's. Glassy ones have 0.15 to 0.4 of it, and some lie between.", "The hybrid's gaps of these glasses can miss those of real films by about 2 eV either way. Silica's is 9.9 eV against a measured 8.9 (Afanas'ev and Stesmans, 2000), and MgO's barriers on GaN are 2.3 eV for holes and 0.1 for electrons, against a measured 1.2 and 2.8 (Supardan and colleagues, 2019)."], "quench_ps": 13.8, "partly_crystallised": false, "density_g_cm3": 7.638, "optical_permittivity_zz": 5.138, "gap_ev": {"r2scan": 2.821, "hse06": 3.618, "dielectric_dependent_pbe0": 3.941, "dielectric_dependent_pbe0_with_vibrations": 4.035}, "cations": {"Ta": {"anions_around": 5.429, "median_bond_angstrom": 1.976}, "Zr": {"anions_around": 5.667, "median_bond_angstrom": 2.113}}, "largest_force_left_ev_angstrom": 0.04, "structure_from_learned_potential": {"lattice_angstrom": [[11.153, 0.0, 0.0], [0.0, 11.153, 0.0], [0.0, 0.0, 11.153]], "sites_fractional": [["O", 0.3133, 0.7321, 0.3143], ["Zr", 0.5592, 0.992, 0.3151], ["N", 0.0026, 0.2229, 0.6609], ["O", 0.9748, 0.8091, 0.305], ["Ta", 0.6862, 0.6051, 0.537], ["O", 0.3989, 0.0006, 0.2374], ["N", 0.8063, 0.2501, 0.5128], ["Ta", 0.8816, 0.3487, 0.6516], ["O", 0.3714, 0.896, 0.6137], ["N", 0.5062, 0.7189, 0.9334], ["Ta", 0.9852, 0.0263, 0.6595], ["N", 0.2439, 0.4211, 0.4142], ["O", 0.5374, 0.5873, 0.4274], ["O", 0.8861, 0.4888, 0.7612], ["N", 0.5945, 0.6606, 0.6776], ["Ta", 0.7476, 0.0292, 0.1236], ["Ta", 0.8195, 0.7659, 0.2669], ["Ta", 0.1799, 0.2453, 0.6487], ["N", 0.181, 0.4253, 0.6681], ["Ta", 0.5165, 0.986, 0.6511], ["O", 0.3629, 0.251, 0.3042], ["O", 0.986, 0.4465, 0.5312], ["O", 0.1781, 0.1071, 0.2548], ["Ta", 0.2488, 0.0343, 0.8603], ["N", 0.6726, 0.5504, 0.9171], ["O", 0.7565, 0.6591, 0.3786], ["O", 0.6316, 0.897, 0.5682], ["O", 0.1714, 0.049, 0.6892], ["N", 0.5973, 0.111, 0.1444], ["O", 0.0688, 0.6451, 0.8265], ["O", 0.92, 0.5338, 0.9958], ["N", 0.3905, 0.5246, 0.2426], ["Ta", 0.1839, 0.2625, 0.3191], ["N", 0.1946, 0.1082, 0.0185], ["N", 0.1958, 0.3535, 0.1455], ["N", 0.8028, 0.2844, 0.8046], ["O", 0.9644, 0.0424, 0.487], ["O", 0.7871, 0.1267, 0.288], ["O", 0.5677, 0.3471, 0.2565], ["Zr", 0.6226, 0.2419, 0.5224], ["Ta", 0.1359, 0.5144, 0.5079], ["Ta", 0.5789, 0.2874, 0.0983], ["Ta", 0.9001, 0.1716, 0.397], ["N", 0.5851, 0.9145, 0.7899], ["O", 0.5203, 0.8281, 0.3611], ["N", 0.5903, 0.1636, 0.6835], ["Zr", 0.5322, 0.0109, 0.9433], ["O", 0.2072, 0.2195, 0.8311], ["Ta", 0.1975, 0.5405, 0.794], ["Ta", 0.3125, 0.4828, 0.0968], ["N", 0.3447, 0.6274, 0.7957], ["O", 0.0085, 0.2779, 0.3233], ["O", 0.2312, 0.8576, 0.8119], ["O", 0.5145, 0.2036, 0.9449], ["O", 0.3548, 0.2441, 0.6521], ["O", 0.0456, 0.8661, 0.6598], ["O", 0.0182, 0.8162, 0.0069], ["Ta", 0.8674, 0.1608, 0.9138], ["Ta", 0.4783, 0.6778, 0.2977], ["O", 0.8934, 0.1057, 0.0808], ["N", 0.2734, 0.6453, 0.0432], ["O", 0.178, 0.8742, 0.4666], ["Ta", 0.8075, 0.4427, 0.9084], ["O", 0.169, 0.867, 0.1839], ["O", 0.5033, 0.3694, 0.5047], ["O", 0.1948, 0.6628, 0.6057], ["O", 0.6469, 0.8903, 0.04], ["Ta", 0.4191, 0.3967, 0.3614], ["O", 0.7289, 0.4519, 0.578], ["O", 0.1789, 0.2038, 0.4841], ["O", 0.9843, 0.2904, 0.9694], ["O", 0.8034, 0.7122, 0.6013], ["O", 0.83, 0.9612, 0.6863], ["O", 0.7279, 0.33, 0.037], ["Ta", 0.148, 0.2759, 0.9933], ["N", 0.7908, 0.7649, 0.8678], ["Ta", 0.9425, 0.7004, 0.9347], ["N", 0.353, 0.9314, 0.9954], ["Ta", 0.7274, 0.8259, 0.7122], ["O", 0.2175, 0.4308, 0.9241], ["O", 0.724, 0.071, 0.9396], ["O", 0.819, 0.708, 0.106], ["O", 0.4534, 0.4008, 0.0429], ["Ta", 0.3364, 0.7534, 0.9327], ["Ta", 0.5244, 0.5821, 0.8075], ["Ta", 0.6632, 0.7146, 0.0066], ["Ta", 0.2613, 0.998, 0.1443], ["N", 0.7318, 0.9098, 0.256], ["Ta", 0.4716, 0.2418, 0.7733], ["O", 0.5007, 0.4119, 0.7813], ["O", 0.9747, 0.0617, 0.8361], ["O", 0.545, 0.093, 0.4602], ["O", 0.5869, 0.6796, 0.1664], ["Ta", 0.1516, 0.7812, 0.3323], ["O", 0.0999, 0.6283, 0.3822], ["Ta", 0.2116, 0.8305, 0.6329], ["N", 0.4031, 0.0683, 0.8018]]}, "structure_after_r2scan": {"lattice_angstrom": [[11.124, 0.089, 0.123], [0.089, 11.054, -0.061], [0.123, -0.061, 11.24]], "sites_fractional": [["O", 0.311, 0.7375, 0.3107], ["Zr", 0.5489, 0.9955, 0.3134], ["N", 0.0057, 0.2194, 0.6474], ["O", 0.9692, 0.8082, 0.3044], ["Ta", 0.6844, 0.6063, 0.537], ["O", 0.3954, 0.002, 0.2275], ["N", 0.8042, 0.2461, 0.5149], ["Ta", 0.8818, 0.3483, 0.6479], ["O", 0.3745, 0.8963, 0.6111], ["N", 0.5037, 0.7157, 0.941], ["Ta", 0.9841, 0.0246, 0.6563], ["N", 0.2461, 0.4252, 0.4173], ["O", 0.5308, 0.5887, 0.4292], ["O", 0.8837, 0.4912, 0.7592], ["N", 0.5956, 0.6599, 0.6822], ["Ta", 0.7473, 0.0301, 0.1264], ["Ta", 0.8153, 0.7649, 0.2659], ["Ta", 0.1821, 0.2465, 0.6479], ["N", 0.1796, 0.4245, 0.6716], ["Ta", 0.5185, 0.9836, 0.6498], ["O", 0.3672, 0.2552, 0.2985], ["O", 0.9871, 0.4509, 0.5358], ["O", 0.1762, 0.1107, 0.2529], ["Ta", 0.2451, 0.0326, 0.8567], ["N", 0.6749, 0.5507, 0.9199], ["O", 0.7521, 0.6589, 0.3777], ["O", 0.6352, 0.8923, 0.5693], ["O", 0.1731, 0.0402, 0.6848], ["N", 0.6, 0.1173, 0.1509], ["O", 0.0695, 0.6422, 0.8314], ["O", 0.9257, 0.5332, 0.9936], ["N", 0.3875, 0.5293, 0.2403], ["Ta", 0.1879, 0.2627, 0.326], ["N", 0.1954, 0.1109, 0.0164], ["N", 0.1925, 0.3551, 0.1454], ["N", 0.8107, 0.2836, 0.8021], ["O", 0.964, 0.034, 0.485], ["O", 0.7981, 0.1263, 0.2857], ["O", 0.5698, 0.3578, 0.2498], ["Zr", 0.6206, 0.24, 0.526], ["Ta", 0.1367, 0.52, 0.5127], ["Ta", 0.5792, 0.291, 0.0952], ["Ta", 0.9041, 0.1681, 0.3992], ["N", 0.5848, 0.9111, 0.7893], ["O", 0.5146, 0.8315, 0.3624], ["N", 0.5917, 0.1595, 0.6863], ["Zr", 0.5315, 0.0059, 0.9438], ["O", 0.1947, 0.2138, 0.8264], ["Ta", 0.2008, 0.5394, 0.7988], ["Ta", 0.3088, 0.4834, 0.098], ["N", 0.3495, 0.6243, 0.7976], ["O", 0.0139, 0.2813, 0.3377], ["O", 0.234, 0.8533, 0.8092], ["O", 0.5112, 0.1995, 0.9487], ["O", 0.3579, 0.2439, 0.6574], ["O", 0.0437, 0.8622, 0.6613], ["O", 0.0218, 0.8312, 0.9926], ["Ta", 0.8658, 0.1579, 0.9148], ["Ta", 0.4774, 0.6789, 0.2992], ["O", 0.8953, 0.0994, 0.0769], ["N", 0.2624, 0.6433, 0.04], ["O", 0.1765, 0.8775, 0.4667], ["Ta", 0.8156, 0.443, 0.9075], ["O", 0.1613, 0.8687, 0.1841], ["O", 0.5031, 0.3688, 0.4997], ["O", 0.2006, 0.6641, 0.6089], ["O", 0.6447, 0.8904, 0.0416], ["Ta", 0.4218, 0.4014, 0.3584], ["O", 0.729, 0.4523, 0.5766], ["O", 0.1952, 0.1975, 0.4831], ["O", 0.9782, 0.2923, 0.9717], ["O", 0.8039, 0.7095, 0.5982], ["O", 0.8283, 0.9631, 0.6883], ["O", 0.7289, 0.3272, 0.0312], ["Ta", 0.143, 0.2782, 0.9948], ["N", 0.7919, 0.7664, 0.8679], ["Ta", 0.9415, 0.7077, 0.9405], ["N", 0.3485, 0.9281, 0.9936], ["Ta", 0.7317, 0.8235, 0.7143], ["O", 0.2224, 0.4238, 0.9231], ["O", 0.7219, 0.0707, 0.9414], ["O", 0.8257, 0.7141, 0.1012], ["O", 0.4534, 0.4048, 0.0406], ["Ta", 0.3328, 0.7515, 0.9337], ["Ta", 0.5272, 0.5787, 0.8113], ["Ta", 0.6612, 0.7123, 0.0089], ["Ta", 0.2556, 0.9971, 0.1406], ["N", 0.7254, 0.9101, 0.257], ["Ta", 0.4713, 0.2384, 0.7785], ["O", 0.5065, 0.4085, 0.7807], ["O", 0.9767, 0.0628, 0.832], ["O", 0.5414, 0.0915, 0.4636], ["O", 0.5954, 0.6788, 0.1715], ["Ta", 0.1475, 0.7844, 0.3333], ["O", 0.0992, 0.6317, 0.3882], ["Ta", 0.2125, 0.8361, 0.6313], ["N", 0.4009, 0.0658, 0.8032]]}, "run_times": ["r²SCAN and HSE06 on the channel's crystal in our DFT code (4 atoms): 11 s on 16 vCPUs (Intel Xeon).", "melt, quench and vibrations of the glass with PET-MAD, 6 runs (97 atoms): 1,882 to 1,998 s each on 4 vCPUs (AMD EPYC).", "r²SCAN relaxation of the glass in our DFT code, 6 runs (97 atoms): 167 to 480 s each on 16 vCPUs (AMD EPYC).", "levels of the glass in our DFT code, once with HSE06 and twice with dielectric-dependent PBE0, 6 runs (97 atoms): 187 to 452 s each on 16 vCPUs (AMD EPYC, Intel Xeon).", "melt and quench of the insulator on the channel with PET-MAD, 10 runs (276 atoms): 668 to 2,057 s each on 16 vCPUs (AMD EPYC, Intel Xeon).", "r²SCAN relaxation of the stack in our DFT code, 10 runs (366 atoms): 450 to 1,135 s each on 16 vCPUs (AMD EPYC, Intel Xeon)."]}